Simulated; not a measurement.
{"formula": "Sr2La4Mg2RuO12", "space_group": "I4/mmm", "property": "electric field gradients and quadrupole couplings", "method": {"name": "r²SCAN", "program": "dft", "known_error": "In our tests on 74 crystals, none a known magnet or with a U, 83 quadrupole couplings lay typically 10% from the measured ones, but small ones can be far off, and in four salts with nearly degenerate d orbitals Fe's Mössbauer splittings were mostly 1.6 to 3 times too large."}, "notes": ["The gradients are for atoms at rest. Vzz is the tensor's principal value of largest size. A coupling is the size of eQVzz/h, for the isotope's tabulated quadrupole moment Q (Stone, IAEA, INDC(NDS)-0833, 2021). A site's number counts its element's sites in the structure's order.", "The gradients are those of the magnetic state, whose order, uneven filling of the orbitals or slight distortion can give a site a gradient or an asymmetry that the structure's symmetry forbids. Where it makes a site's atoms differ, the largest is given. An NQR line leaves out the hyperfine field of that order, which would split it.", "The remaining notes are on the crystal's structure and ground state.", "Without a U, r²SCAN can turn an insulating oxide or halide with moments into a metal.", "r²SCAN can give a metal moments that are too large, or that the real one lacks, and can choose the wrong order."], "caution": "Some of these results are doubtful; see the notes after them.", "structure": {"cell": {"a": 3.88, "c": 37.847}, "sites": [["Sr", "4e", 0, 0, 0.4518], ["La", "4e", 0, 0, 0.1212], ["La", "4e", 0, 0, 0.2125], ["Mg", "4e", 0, 0, 0.3335], ["Ru", "2a", 0, 0, 0], ["O", "4c", 0, 0.5, 0], ["O", "4e", 0, 0, 0.055], ["O", "4e", 0, 0, 0.2741], ["O", "4e", 0, 0, 0.3899], ["O", "8g", 0, 0.5, 0.1669]], "relaxed_in": "r²SCAN", "starting_structure": "a calculated one from the Alexandria database"}, "values": {"sites": {"Sr": {"Vzz_1e21_V_per_m2": -7.63, "asymmetry": 0.0, "isotope": "87Sr", "quadrupole_coupling_size_MHz": 56.3, "highest_NQR_line_MHz": 9.38}, "La1": {"Vzz_1e21_V_per_m2": -5.8, "asymmetry": 0.0, "Vzz_axis": "along c (towards a neighbouring O)", "isotope": "139La", "quadrupole_coupling_size_MHz": 28.9, "highest_NQR_line_MHz": 6.19}, "La2": {"Vzz_1e21_V_per_m2": -17.1, "asymmetry": 0.0, "Vzz_axis": "along c (towards a neighbouring O)", "isotope": "139La", "quadrupole_coupling_size_MHz": 85.4, "highest_NQR_line_MHz": 18.3}, "Mg": {"Vzz_1e21_V_per_m2": 3.23, "asymmetry": 0.0, "isotope": "25Mg", "quadrupole_coupling_size_MHz": 15.5, "highest_NQR_line_MHz": 4.66}, "Ru": {"Vzz_1e21_V_per_m2": null}, "O1": {"Vzz_1e21_V_per_m2": 9.52, "asymmetry": 0.08, "isotope": "17O", "quadrupole_coupling_size_MHz": 5.89, "highest_NQR_line_MHz": 1.77}, "O2": {"Vzz_1e21_V_per_m2": 7.35, "asymmetry": 0.0, "isotope": "17O", "quadrupole_coupling_size_MHz": 4.55, "highest_NQR_line_MHz": 1.36}, "O3": {"Vzz_1e21_V_per_m2": -3.05, "asymmetry": 0.0, "isotope": "17O", "quadrupole_coupling_size_MHz": 1.89, "highest_NQR_line_MHz": 0.566}, "O4": {"Vzz_1e21_V_per_m2": -4.06, "asymmetry": 0.0, "isotope": "17O", "quadrupole_coupling_size_MHz": 2.51, "highest_NQR_line_MHz": 0.754}, "O5": {"Vzz_1e21_V_per_m2": -3.58, "asymmetry": 0.19, "isotope": "17O", "quadrupole_coupling_size_MHz": 2.22, "highest_NQR_line_MHz": 0.66}}}, "ground_state": {"method": "r²SCAN", "program": "dft", "energy_above_hull_meV_per_atom": 51, "magnetic_order": "ferromagnetic", "kind_of_order_is_decided_in_this_method": false}, "notes_on_the_results": {"notes": ["In 10²¹ V/m², Vzz comes out as −0.3 (asymmetry 0.00) at Ru. That isn't given as a value, since it changes much with the k-points.", "At Sr, Mg, O1, O2, O3, O4 and O5, a coarser mesh of k-points may change the gradient by up to a quarter, or by 0.04 × 10²¹ V/m² where it is small.", "The remaining notes are on the crystal's structure and ground state.", "Another structure of this formula, one from the Materials Project in space group P4/nmm, lies 9 meV per atom below the crystal.", "The magnetic order is undecided, since the lowest states are too close to rank with confidence.", "The Ru ions lie on a symmetry axis and, by a rough count from the net moment, may have their d level partly filled, and no run started from a Jahn–Teller distortion that alternates from ion to ion. So r²SCAN could have missed a gap that needs such a distortion, or an order of the orbitals or charges.", "The ground state leaves out spin–orbit coupling, which is strong on Ru, and can change or remove the moments, and with them the order and any gap."]}, "run_times": {"this_property": ["r²SCAN single point with electric field gradients, 2 runs (21 atoms, spin-polarised): 67 s (324 k-points) and 2.3 min (648 k-points) on 16 vCPUs (Intel Xeon)."]}}